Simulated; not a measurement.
{"formula": "ZnIn2Se4", "space_group": "P-42m", "property": "effective masses", "method": {"name": "r²SCAN+rVV10 without spin–orbit coupling or phonons, as the bare bands' conductivity masses, averaged over each edge's carriers at 300 K", "program": "The DFT code and BoltzTraP2 26.3.1", "known_error": "In our tests against HSE06 with spin–orbit coupling, r²SCAN's mean masses were 8% off for the electrons of 12 semiconductors and 13% off for the holes of nine, which were mostly too light."}, "notes": ["A carrier's mass is the harmonic mean over directions.", "The distance to the next band is the least at one k-point, among the states within 0.1 eV of the edge.", "Spin–orbit coupling on its heavy atoms can change the masses markedly.", "Spin–orbit coupling splits a degenerate valence top, and can make the holes' density-of-states mass lighter.", "The remaining notes are on the crystal's structure and ground state.", "The gap in r²SCAN+rVV10 is typically 20 to 30% too narrow, by our tests."], "values": {"electron_mass_mₑ": 0.16, "electron_masses_by_direction_mₑ": {"in the ab plane": 0.15, "along c": 0.18}, "electron_density_of_states_mass_mₑ": 0.15, "effective_density_of_conduction_states_at_300_K_per_cm3": 1.5e+18, "conduction_bottom_at": "Γ", "distance_to_the_next_conduction_band_eV": 1.01, "hole_mass_mₑ": 0.76, "hole_masses_by_direction_mₑ": {"in the ab plane": 0.72, "along c": 0.86}, "hole_density_of_states_mass_mₑ": 1.7, "effective_density_of_valence_states_at_300_K_per_cm3": 5.6e+19, "valence_top_at": "Γ", "distance_to_the_next_valence_band_eV": 0.0}, "structure": {"cell": {"a": 5.76, "c": 5.657}, "sites": [["Zn", "1a", 0, 0, 0], ["In", "2f", 0.5, 0, 0.5], ["Se", "4n", 0.2632, 0.2632, 0.2155]], "relaxed_in": "r²SCAN+rVV10", "starting_structure": "a calculated one from the Alexandria database"}, "ground_state": {"method": "r²SCAN+rVV10", "program": "dft", "energy_above_hull_meV_per_atom": 0, "magnetic_order": "none"}, "notes_on_the_results": {"notes": ["Two bands meet at the valence top, to within 5 meV."]}, "run_times": {"this_property": ["r²SCAN+rVV10 single point with band energies (7 atoms, 48 k-points, bands at 36 k-points): 16 s on 4 vCPUs (AMD EPYC).", "r²SCAN+rVV10 single point with band energies, 5 runs (7 atoms, 48 k-points): from 8 s (bands at 203 k-points) to 18 s (bands at 252 k-points) on 16 vCPUs, summing to 65 s.", "BoltzTraP2, band interpolation and Boltzmann transport (7 atoms, 4 bands, 638 irreducible k-points): 15 s on 4 vCPUs (Intel Xeon).", "Together these used 19 vCPU-minutes."]}}